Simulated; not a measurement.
{"formula": "MgCoGa4", "space_group": "Pmma", "property": "relaxed structure and formation energy", "method": {"name": "r²SCAN", "program": "dft", "known_error": "On alloys and other crystals with few anions or none in our tests, it missed measured formation enthalpies by 0.05 eV per atom and volumes by 1.5% on average. Its competing phases and elements may have used any of our builds. Put on one zero, their energies agreed within 0.13 meV per atom in nine of ten, but about one magnetic run in fifty ended in another state."}, "notes": ["A learned potential took the relaxation's first steps, and DFT finished it. No distortion of lower symmetry was looked for, except any that an order of spins or orbitals brings, so the crystal may be unstable against one.", "The hull is built from a list of measured and predicted phases of these elements, in the same method. Most of those were relaxed by a learned potential and then loosely by DFT, which in a few left the potential's cell as it was.", "In our tests the cohesive energies of 22 transition metals missed by 0.4 eV per atom on average, and a compound carries its elements' errors in proportion.", "The states at the Fermi level are averaged over about 0.1 eV.", "A label such as Ga1 counts that element's sites, in the structure's order.", "The formation energy is relative to hcp Mg, ferromagnetic fcc Co (lower in r²SCAN than its usual form) and α-Ga.", "Our list of phases has no other structure of this formula, so none was compared.", "r²SCAN puts the magnetic metals Cr, Fe and Co too low in energy beside many of their compounds, so one that has been made can seem unstable, most of all where that element is among its competing phases. In our tests, the formation energies of CoSb, Co₂P, Zr₂Co, HfCo₂, FeGe, FeSi and Cr₃Si lay about 0.1 to 0.2 eV per atom above measured ones, but those of Pt's alloys with Cr or Fe (CrPt₃, FePt, FePt₃ and Fe₃Pt) lay about as far below."], "values": {"formation_energy_eV_per_atom": -0.168, "energy_above_hull_meV_per_atom": 21, "cohesive_energy_eV_per_atom": 3.13, "band_gap_eV": 0.0, "states_at_fermi_level_per_eV_per_atom": 0.2, "unenhanced_sommerfeld_coefficient_mJ_per_K2_per_mol_of_atoms": 0.47, "density_g_per_cm3": 6.35, "volume_Å3_per_atom": 15.77, "magnetic_order": "none", "dimensions_of_bonding": 3, "is_polar": false, "nearest_neighbours_Å": {"Co–Ga": 2.31, "Mg–Co": 2.59}, "neighbours": {"Mg": "1 Co at 2.59 Å and 12 Ga at 2.88 to 3.27 Å", "Co": "8 Ga (2 at 2.31, 4 at 2.49 and 2 at 2.52 Å) and 1 Mg at 2.59 Å", "Ga1": "2 Co at 2.31 Å (180° apart), 8 Ga (4 at 2.74 and 4 at 2.82 Å) and 2 Mg at 3.27 Å", "Ga2": "2 Co at 2.52 Å, 8 Ga (4 at 2.74, 2 at 2.86 and 2 at 2.93 Å) and 2 Mg at 2.88 Å [distorted cuboctahedron]", "Ga3": "2 Co at 2.49 Å, 6 Ga at 2.61 to 2.93 Å and 4 Mg (2 at 2.97 and 2 at 3.16 Å)"}, "shortest_distances_of_other_pairs_Å": {"Mg–Mg": 3.76, "Co–Co": 3.76}, "lowest_mixture_of_other_formulas": [{"formula": "MgCo2Ga5", "space_group": "Pnnm", "share_of_atoms": 0.571, "formation_energy_eV_per_atom": -0.22, "structure_is_from": "our own calculations"}, {"formula": "Mg2Ga5", "space_group": "I4/mmm", "share_of_atoms": 0.333, "formation_energy_eV_per_atom": -0.137, "structure_is_from": "the Materials Project"}, {"formula": "CoGa3", "space_group": "P4_2/mnm", "share_of_atoms": 0.095, "formation_energy_eV_per_atom": -0.187, "structure_is_from": "the Materials Project"}], "energy_above_that_mixture_meV_per_atom": 21}, "structure": {"cell": {"a": 7.789, "b": 3.762, "c": 6.459}, "sites": [["Mg", "2e", 0.25, 0, 0.4073], ["Co", "2e", 0.25, 0, 0.809], ["Ga", "2a", 0, 0, 0], ["Ga", "2f", 0.25, 0.5, 0.0688], ["Ga", "4j", 0.0668, 0.5, 0.6853]], "relaxed_in": "r²SCAN", "before_relaxation": {"source": "a calculated one from the Alexandria database", "space_group": "Pmma", "cell": {"a": 7.916, "b": 3.787, "c": 6.55}, "sites": [["Mg", "2e", 0.25, 0, 0.4088], ["Co", "2e", 0.25, 0, 0.809], ["Ga", "2a", 0, 0, 0], ["Ga", "2f", 0.25, 0.5, 0.0706], ["Ga", "4j", 0.0655, 0.5, 0.6848]]}}, "notes_on_the_results": {"notes": ["The relaxed crystal is itself among the listed phases, one from Alexandria.", "No lower state came from starting with parallel or opposed spins."]}, "run_times": {"relaxation_and_ground_state": ["The learned potential PET-OMat, first guess at the structure, which DFT may not use (12 atoms): 12 s on 4 vCPUs (AMD EPYC).", "r²SCAN single point, 7 runs (12 atoms): from 13 s (192 k-points, light settings) to 33 s (168 k-points, spin-polarised, light settings) on 4 vCPUs (AMD EPYC), summing to 2.5 min.", "r²SCAN single point, 5 runs: from 11 s (12 atoms, 480 k-points) to 14 s (24 atoms, 96 k-points, spin-polarised, light settings) on 16 vCPUs (AMD EPYC), summing to 61 s.", "r²SCAN relaxation, 2 runs (12 atoms): 13 s (200 k-points, 7 steps) and 16 s (480 k-points, 4 steps) on 16 vCPUs (AMD EPYC).", "r²SCAN single point with band energies (12 atoms, 240 k-points, bands at 226 k-points): 14 s on 16 vCPUs (AMD EPYC).", "Together these used 38 vCPU-minutes."]}}